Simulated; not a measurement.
{"formula": "BaCu(SO4)2", "space_group": "P-1", "property": "effective masses", "method": {"name": "r²SCAN without spin–orbit coupling or phonons, as the bare bands' conductivity masses, averaged over each edge's carriers at 300 K", "program": "The DFT code and BoltzTraP2 26.3.1", "known_error": "We have no test on magnets or on bands as narrow as its electrons' and holes', whose masses depend strongly on the functional, and whose real carriers often hop as small polarons."}, "notes": ["A carrier's mass is the harmonic mean over directions.", "The distance to the next band is the least at one k-point, among the states within 0.1 eV of the edge.", "The moments are held in their order, which a real crystal may have lost at 300 K. Another order, even of nearly the same energy, can halve or double a heavy mass.", "Values are capped at 50 mₑ. A heavier mass is only rough, and the interpolation's noise can make it far too light.", "The remaining notes are on the crystal's structure and ground state.", "r²SCAN can choose the wrong magnetic order, or give one to a crystal that really has none."], "caution": "Some of these results are doubtful; see the notes after them.", "structure": {"cell": {"a": 4.765, "b": 4.898, "c": 7.852, "alpha": 87.91, "beta": 72.66, "gamma": 61.83}, "sites": [["Ba", "1a", 0, 0, 0], ["Cu", "1g", 0, 0.5, 0.5], ["S", "2i", 0.4954, 0.2619, 0.7283], ["O", "2i", 0.1763, 0.7396, 0.3343], ["O", "2i", 0.2421, 0.5195, 0.6612], ["O", "2i", 0.3725, 0.3291, 0.9281], ["O", "2i", 0.4658, 0.0424, 0.3197]], "relaxed_in": "r²SCAN", "starting_structure": "a calculated one from the Alexandria database"}, "values": {"electron_mass_mₑ": "over 50", "electron_masses_by_direction_mₑ": {"at 16° from a": 29, "at 19° from c": "over 50", "at 19° from the normal to the ac plane": "over 50"}, "electron_density_of_states_mass_mₑ": 22, "effective_density_of_conduction_states_at_300_K_per_cm3": 2.6e+21, "distance_to_the_next_conduction_band_of_its_spin_eV": 4.25, "hole_mass_mₑ": 12, "hole_masses_by_direction_mₑ": {"at 2° from b": 4.4, "at 26° from the normal to the bc plane": 37, "at 13° from [101]": "over 50"}, "hole_density_of_states_mass_mₑ": 11, "effective_density_of_valence_states_at_300_K_per_cm3": 8.7e+20, "distance_to_the_next_valence_band_of_its_spin_eV": 0.51}, "ground_state": {"method": "r²SCAN", "program": "dft", "energy_above_hull_meV_per_atom": 28, "magnetic_order": "antiferromagnetic"}, "notes_on_the_results": {"notes": ["Electrons: 28.7 mₑ at 16° from a, 54 at 19° from c and 580 at 19° from the normal to the ac plane, with a harmonic mean of 54. Their density-of-states mass, with all bands and valleys, is 22.0 mₑ. At the edge's own wavevector, the next band of its spin lies 5.12 eV higher. Among the states within 0.1 eV of the edge, that vertical distance falls to about 4.25 eV.", "Holes: 4.38 mₑ at 2° from b, 37.2 at 26° from the normal to the bc plane and 180 at 13° from [101], with a harmonic mean of 11.5. Their density-of-states mass, with all bands and valleys, is 10.6 mₑ. At the edge's own wavevector, the next band of its spin lies 0.53 eV lower. Among the states within 0.1 eV of the edge, that vertical distance falls to about 0.51 eV.", "The gap of these bands, 1.31 eV, is well under HSE06's, 4.10, but HSE06 can overstate the gaps of such compounds, so either may be the nearer.", "The magnetic cell is twice as large as the crystal's primitive cell. That folds the bands, so the next band can be the same one, brought from another wavevector.", "The remaining notes are on the crystal's structure and ground state.", "The crystal's relaxation began in space group R-3 with 12 atoms in the primitive cell, and didn't keep that symmetry.", "Without a U, the gap in r²SCAN of a compound with moments on an open d shell can be several times too narrow."]}, "run_times": {"this_property": ["r²SCAN single point with band energies, 4 runs (24 atoms, 128 k-points, spin-polarised): from 43 s (bands at 101 k-points) to 90 s (bands at 320 k-points) on 16 vCPUs (AMD EPYC), summing to 4.2 min.", "BoltzTraP2, band interpolation and Boltzmann transport (24 atoms, 4 bands, 204 irreducible k-points): 3 s on 4 vCPUs (AMD EPYC).", "Together these used 67 vCPU-minutes."]}}